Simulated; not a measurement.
{"material": "amorphous Ta₁O₁.₅₂N₀.₆₅ on Si₃Ge", "family": "amorphous insulators on silicon, germanium and other cubic channels", "design": {"channel": "Si3Ge", "host": "Ta", "guest": null, "share": 0.4, "nitrogen": 0.3}, "what": "band alignment of amorphous Ta₁O₁.₅₂N₀.₆₅ and Si₃Ge(001), as the mean of 10 stacks", "method": "A stack is periodic, with two abrupt interfaces on Si₃Ge(001), and has no native oxide, interlayer, hydrogen or fixed charge. The insulator has just enough extra anions to take the electrons of the faces' cut bonds. The channel is an unstrained, ordered cell of eight atoms, and not a random alloy. The insulator was melted and quenched between the faces by the learned potential PET-MAD, with every mass set to 25 u, under restraints that keep the channel whole, its back bonds free of anions, the anions apart and the film unpolarised. Then r²SCAN relaxed it for up to about eight steps at one k-point, with the channel's inner planes held, and lined up the two sides by the potentials at their atoms. The insulator's edges are medians over 6 cells of the glass alone, which PET-MAD quenched and r²SCAN relaxed. They are from PBE0 with 1/ε∞ of exact exchange, in one snapshot of PET-MAD's zero-point and 300 K vibrations. The channel's edges are HSE06's at r²SCAN's lattice, with the valence edge raised as spin–orbit coupling raises r²SCAN's. The code is our DFT code, but for the channel's lattice and spin–orbit shift and the glass's ε∞, which are VASP's. The optical permittivity is from r²SCAN in VASP.", "check_against_measurements": {"summary": "This method failed its check, against internal photoemission from one group on 12 channels and photoemission from seven groups on silicon. Between channels, a change in the insulator's conduction edge over the channel's valence edge was 0.68 eV off (root mean square), where 0.5 was allowed and predicting no change gives 0.70. A change of insulator was 0.69 eV off for electrons, against 0.64, and 0.87 for holes, against 0.92. Without silica, both were about twice as far off as predicting no change. Against internal photoemission, the conduction edges of insulators other than silica lay 0.5 eV too low on silicon, on average, and 0.5 eV too high on germanium. Barriers for holes were 0.7 eV too high on average, and Al₂O₃'s and HfO₂'s on silicon 0.9 to 2.3 eV too high. Nine of the alloy channels weren't compared, SiGe among them. The channel's gap, which the barrier for electrons subtracts, is unchecked, as are the density, the permittivity and the bonds.", "properties": {}}, "caveats": ["The potential feels no long-range field, and it sets where the ions near the interface end up, and so the interface's dipole. Melting eight pairs again in r²SCAN moved their mean barriers by up to 0.7 eV, and the standard errors leave that out.", "A stack has a gap if r²SCAN gives it over 0.3 eV at its one k-point. The others are averaged in, and the mean is unsound if they are the majority.", "By our own rule, a cell is partly crystallised if its cations' strongest Bragg peak is over half a perfect crystal's. Glassy ones have 0.15 to 0.4 of it, and some lie between.", "The hybrid's gaps of these glasses can miss those of real films by about 2 eV either way. Silica's is 9.9 eV against a measured 8.9 (Afanas'ev and Stesmans, 2000)."], "against_photoemission": "This very pair wasn't compared. In the check's Ta₂O₅ on Si, the barrier for holes is 0.53 eV above one group's measured value. Nitrogen moves the valence edge, and this design may miss by another amount.", "percent_of_stacks_with_a_gap": 80.0, "channel_gap_ev": 0.915, "values": {"electron_barrier_ev": 0.237, "hole_barrier_ev": 2.66, "insulator_gap_ev": 3.812, "density_g_cm3": 7.72, "optical_permittivity": 5.346}, "standard_errors_of_sampling": {"electron_barrier_ev": 0.135, "hole_barrier_ev": 0.124, "insulator_gap_ev": 0.124, "density_g_cm3": 0.196, "optical_permittivity": 0.179}, "standard_deviation_between_stacks_ev": 0.326, "with_the_glass_edges_from": {"r2scan": {"electron_barrier_ev": -0.109, "hole_barrier_ev": 2.162}, "hse06": {"electron_barrier_ev": 0.23, "hole_barrier_ev": 2.619}, "dielectric_dependent_pbe0_at_rest": {"electron_barrier_ev": 0.385, "hole_barrier_ev": 2.733}}, "partly_crystallised_but_counted_with_the_rest": {"stacks": "0 of 10", "cells_of_the_glass": "0 of 6"}, "definitions": "The barrier for holes is the channel's valence edge less the insulator's, and that for electrons is the insulator's conduction edge less the channel's. By our own rule, the glass's valence edge passes over one filled level for every 20 anions, which in oxides usually puts it 0.2 to 0.7 eV under the highest, and with nitrogen can put it further. Its conduction edge passes over up to as many empty levels that are spread over fewer than ten atoms.", "run_times": ["r²SCAN and HSE06 on the channel's crystal in our DFT code (8 atoms): 120 s on 16 vCPUs (Intel Xeon).", "melt, quench and vibrations of the glass with PET-MAD, 6 runs (98 atoms): 1,614 to 2,679 s each on 4 vCPUs (AMD EPYC).", "r²SCAN relaxation of the glass in our DFT code, 6 runs (98 atoms): 198 to 735 s each on 16 vCPUs (AMD EPYC, Intel Xeon).", "levels of the glass in our DFT code, once with HSE06 and twice with dielectric-dependent PBE0, 6 runs (98 atoms): 195 to 745 s each on 16 vCPUs (AMD EPYC, Intel Xeon).", "melt and quench of the insulator on the channel with PET-MAD, 10 runs (216 atoms): 876 to 1,719 s each on 16 vCPUs (AMD EPYC).", "r²SCAN relaxation of the stack in our DFT code, 10 runs (216 atoms): 180 to 550 s each on 16 vCPUs (AMD EPYC, Intel Xeon)."]}